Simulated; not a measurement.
{"case": "Cu as an interstitial at the interface of C54-TiSi₂(111) on Si(001)", "method": "The results below are calculated by density functional theory, and not measured. Each follows the name of its functional. The learned potential PET-MAD relaxed 315 starting structures. From its lowest, the roomiest holes and displacements of the best, r²SCAN in our DFT code (PAW, 500 eV, Gaussian smearing of 0.1 eV) relaxed 38 to 0.02 eV/Å on a shifted 3×2 k-mesh, and gave the listed sites' values on 6×4. The slab has a dipole correction. Its two ends are held, at the distance that PET-MAD's relaxation or else the clean cell gave, unless r²SCAN's stress across it was over 0.3 GPa and so reset that. HSE06, also in our DFT code, ran on the whole cell at r²SCAN's structures. Its value is its difference from r²SCAN on 3×2, added to r²SCAN's. Taking that on 2×1 instead moves the energies and shifts that are given by up to 0.04 eV. For 4 of HSE06's sites our DFT code warned that a state with a gap or unpaired electrons might lie lower, which wasn't pursued. Band edges are the bulk crystal's in the same functional, placed in the cell by the potential at its atoms. For the lower density, only each region's lowest site, and any undistorted rival of a distorted one, were relaxed again by r²SCAN in a wider cell, with spin where they had it and values on 3×3. The meshes leave a change of under about 0.03 eV between the densities unresolved. A site has spin only where a moment is given. Nothing has spin–orbit coupling.", "check_against_measurements": "This method failed its check against measurements: r²SCAN missed 14 segregation and partition energies at silicides and germanides by 0.46 eV (root mean square), against 0.28 eV for guessing zero, though nearly all of those rest on one study each and about half weren't at equilibrium. Its shifts at the lowest site missed 22 measured changes in the effective barrier, mostly at unknown densities of dopant, by 0.26 eV, against 0.29 eV for guessing no change, and had the right sign for only 11 of the 15 that were 0.1 eV or more. No measurement tested the segregation energy from the semiconductor's interior, which site is lowest, the barriers themselves, or any value in HSE06 or at the lower density.", "numerical_checks": "In 24 cases at contacts, r²SCAN single points in VASP came within 0.08 eV of our DFT code's for one segregation energy each and any shift, and a finer k-mesh moved those by up to 0.04 eV. A longer search found no lower site for that energy but for a form of Se in Si that only a dense sheet can take. A slab thinner by a fifth moved four dopants' energies at one contact by up to 0.07 eV from the semiconductor's interior and 0.13 eV from the metal's.", "limits": "This is one ordered interface at 0 K, with one dopant atom in each cell. It has no steps, dislocations, vacancies, clusters or second phases, which can dominate a real sample, and nothing tests whether so much of the dopant would dissolve.", "interface": "Calculated figures here are r²SCAN's, unless another method is named. C54-TiSi₂ (space group Fddd, with a = 8.23, b = 4.78 and c = 8.52 Å before straining) is laid with its (111) face on Si(001), and its [1 0 −1] direction along the semiconductor's [1 1 0]. The semiconductor has r²SCAN's own lattice, and the contact is strained to fit it, by −2.5% along that direction and +1.2% across it, with a shear strain of 1.3%. That leaves it under a mean compression of 1.7 GPa, which a relaxed film lacks. That stress raises a dopant's energy inside the contact by about 0.05 eV for each 5 Å³ that it adds, and does the opposite for one that shrinks the crystal. This orientation was picked because it fits a small cell, and needn't be the one in which a real film grows. The Si ends in a plane of 6 Si, with 2 bonds between those atoms. The next plane has 1 Si, and the one over it 4 Ti and 3 Si. At the interface, 1 Si lies off the contact's own sites, and is counted with it. The bonds from the semiconductor to the contact, up to 1.2 times the sum of the covalent radii, are 19 Si–Ti of 2.52 to 3.12 Å and 5 Si–Si of 2.36 to 2.57 Å. The slab has 30 Å of the semiconductor under 16 Å of the contact. The contact's far face is held on the strained crystal's sites, and is bare. Hydrogen closes every bond of the semiconductor's far face. The learned potential PET-MAD searched over where each crystal ends and how the two lie, with single atoms of Ti and Si added or removed, and r²SCAN relaxed 10 of its lowest structures. The lowest of those was taken. Short anneals with that potential then found no lower arrangement of the same atoms. The search may have missed a lower structure, and kept only abrupt ones, so any mixing or further reaction of the two crystals is left out. The structure wasn't compared with a measured one.", "definitions": "The segregation energy is that of the cell with Cu on the lowest site found at the interface, less that with it on the lowest found in one side's interior, both as an interstitial. It is negative where the dopant prefers the interface, which reaches from about 4.0 Å under the boundary to 3.9 Å over it. The boundary is the height at which Si, below, meets C54-TiSi₂. The energies in sites count from that lowest site at the interface. Every cell is neutral and has one dopant, so in an interior too the dopants form a sheet. Its carriers can pass to the other side, 1 to 2 nm away, so that reference isn't a bulk crystal's at a set Fermi level. The shift is the doped cell's barrier for electrons less the clean cell's, from the electrostatic potential at the deep atoms of each side, so that it includes any band bending in the first 1 to 2 nm. The barrier for holes changes by as much the other way. A barrier lies between the Fermi level and a band edge of bulk Si, and is negative where the Fermi level is in that band. Cu was also tried in place of Si or Ti, with DFT only where the potential put that near the lowest. Sites that replace different atoms are compared at the chemical potentials that the crystals Si and TiSi₂ set.", "warnings": ["Some of these results are doubtful; see the notes after them."], "dopant_density_in_1e14_per_cm2": 1.12, "segregation_energy_eV": {"from the interior of Si": {"r2SCAN": -1.68, "HSE06": -1.67}, "from the interior of C54-TiSi₂": {"r2SCAN": -1.71, "HSE06": -1.96}}, "electron_barrier_shift_eV": {"r2SCAN": 0.09, "HSE06": 0.09}, "lowest_site_at_the_interface": {"relaxed_in": "r2SCAN", "place": "the interface", "sort": "as an interstitial", "height_over_the_boundary_A": -0.8, "neighbours": "4 Si at 2.27 to 2.34 Å and 2 Ti at 2.77 to 2.83 Å", "largest_move_of_another_atom_A": 1.3}, "partition_energy_eV": {"inside C54-TiSi₂ less inside Si": {"r2SCAN": 0.02, "HSE06": 0.29}}, "barriers_eV": {"r2SCAN": {"clean": {"for electrons": 0.34, "for holes": 0.44}, "doped": {"for electrons": 0.43, "for holes": 0.35}}, "HSE06": {"clean": {"for electrons": 0.49, "for holes": 0.66}, "doped": {"for electrons": 0.58, "for holes": 0.57}}}, "at_a_lower_density_in_r2SCAN": {"dopant_density_in_1e14_per_cm2": 0.56, "segregation_energy_eV": {"from the interior of Si": -1.65, "from the interior of C54-TiSi₂": -1.65}, "electron_barrier_shift_eV": 0.05, "neighbours_at_the_interface": "4 Si at 2.29 to 2.35 Å and 2 Ti at 2.77 to 2.84 Å"}, "over_all_sorts_of_site_in_r2SCAN": {"lowest_sort": {"at the interface": "in place of Ti", "inside Si": "as an interstitial", "inside C54-TiSi₂": "in place of Si"}, "segregation_energy_eV": {"from the interior of Si": -2.15, "from the interior of C54-TiSi₂": -1.84}, "electron_barrier_shift_eV": 0.12}, "sites": [{"relaxed_in": "r2SCAN", "place": "the interior of Si", "sort": "as an interstitial", "height_over_the_boundary_A": -14.2, "neighbours": "10 Si at 2.41 to 2.78 Å", "counts_as_the_interface": false, "energy_eV": {"r2SCAN": 1.68, "HSE06": 1.67}, "raises_the_upper_ends_levels_against_the_lowers_by_eV": {"r2SCAN": 0.32}}, {"relaxed_in": "r2SCAN", "place": "the interface", "sort": "as an interstitial", "height_over_the_boundary_A": -0.9, "neighbours": "6 Si at 2.28 to 2.47 Å and 2 Ti at 2.72 to 2.79 Å", "counts_as_the_interface": true, "energy_eV": {"r2SCAN": 0.28}, "electron_barrier_shift_eV": {"r2SCAN": -0.07}}, {"relaxed_in": "r2SCAN", "place": "the interface", "sort": "as an interstitial", "height_over_the_boundary_A": -0.8, "neighbours": "4 Si at 2.34 to 2.68 Å and 2 Ti at 2.71 to 2.79 Å", "largest_move_of_another_atom_A": 1.1, "counts_as_the_interface": true, "energy_eV": {"r2SCAN": 0.28}, "electron_barrier_shift_eV": {"r2SCAN": 0.05}}, {"relaxed_in": "r2SCAN", "place": "the interface", "sort": "as an interstitial", "height_over_the_boundary_A": -0.8, "neighbours": "7 Si at 2.41 to 2.71 Å and 2 Ti at 2.65 to 2.81 Å", "counts_as_the_interface": true, "energy_eV": {"r2SCAN": 0.26}, "electron_barrier_shift_eV": {"r2SCAN": -0.03}}, {"relaxed_in": "r2SCAN", "place": "the interface", "sort": "as an interstitial", "height_over_the_boundary_A": -0.8, "neighbours": "4 Si at 2.27 to 2.34 Å and 2 Ti at 2.77 to 2.83 Å", "largest_move_of_another_atom_A": 1.3, "counts_as_the_interface": true, "energy_eV": {"r2SCAN": 0.0, "HSE06": 0.0}, "electron_barrier_shift_eV": {"r2SCAN": 0.09, "HSE06": 0.09}}, {"relaxed_in": "r2SCAN", "place": "the first atomic layer of Si", "sort": "in place of Si", "height_over_the_boundary_A": -0.3, "neighbours": "5 Si at 2.34 to 2.62 Å and 3 Ti at 2.66 to 3.01 Å", "replaces_atom": 134, "counts_as_the_interface": true, "energy_eV": {"r2SCAN": -0.36}, "electron_barrier_shift_eV": {"r2SCAN": 0.09}}, {"relaxed_in": "r2SCAN", "place": "the second atomic layer of C54-TiSi₂", "sort": "in place of Ti", "height_over_the_boundary_A": 1.3, "neighbours": "6 Si at 2.28 to 2.75 Å and 3 Ti at 2.87 to 3.22 Å", "replaces_atom": 181, "moved_off_that_site_A": 0.6, "counts_as_the_interface": true, "energy_eV": {"r2SCAN": -0.47, "HSE06": -0.68}, "electron_barrier_shift_eV": {"r2SCAN": 0.12, "HSE06": 0.12}}, {"relaxed_in": "r2SCAN", "place": "the interior of C54-TiSi₂", "sort": "in place of Si", "height_over_the_boundary_A": 6.8, "neighbours": "5 Si at 2.45 to 2.74 Å and 5 Ti at 2.60 to 2.84 Å", "replaces_atom": 239, "counts_as_the_interface": false, "energy_eV": {"r2SCAN": 1.37}}, {"relaxed_in": "r2SCAN", "place": "the interior of C54-TiSi₂", "sort": "in place of Si", "height_over_the_boundary_A": 6.8, "neighbours": "5 Si at 2.44 to 2.74 Å and 5 Ti at 2.60 to 2.86 Å", "replaces_atom": 207, "counts_as_the_interface": false, "energy_eV": {"r2SCAN": 1.37}}, {"relaxed_in": "r2SCAN", "place": "the interior of C54-TiSi₂", "sort": "as an interstitial", "height_over_the_boundary_A": 6.9, "neighbours": "4 Si at 2.11 to 2.19 Å and 5 Ti at 2.56 to 2.90 Å", "counts_as_the_interface": false, "energy_eV": {"r2SCAN": 1.71, "HSE06": 1.96}}, {"relaxed_in": "r2SCAN", "place": "the interior of C54-TiSi₂", "sort": "as an interstitial", "height_over_the_boundary_A": 9.7, "neighbours": "4 Si at 2.11 to 2.18 Å and 5 Ti at 2.57 to 2.89 Å", "largest_move_of_another_atom_A": 0.6, "counts_as_the_interface": false, "energy_eV": {"r2SCAN": 1.75}}], "change_in_an_electrons_potential_energy": {"about": "In r²SCAN, with the dopant on that lowest site: the median over the other atoms in slices of 4 Å, against the deep atoms of Si.", "height_over_the_boundary_A": [-30, -26, -22, -18, -14, -10, -6, -2, 2, 6, 10, 14], "eV": [0.0, 0.0, 0.0, 0.0, 0.0, 0.0, 0.0, -0.01, -0.13, -0.11, -0.09, -0.08]}, "structures": {"about": "Cartesian positions in Å, both relaxed in r²SCAN. The doped one has the lowest site at the interface, and began from PET-MAD's relaxed structure. Atoms count from 1.", "cell": [[7.6993, 0.0, 0.0], [0.0, 11.5489, 0.0], [0.0, 0.0, 60.6625]], "boundary_z": 38.3, "held_atoms": [1, 2, 9, 10, 17, 18, 25, 26, 33, 34, 41, 42, 49, 50, 51, 52, 53, 54, 55, 56, 57, 58, 59, 60, 203, 204, 205, 206, 219, 220, 221, 222, 235, 236, 237, 238, 251, 252, 253, 254], "clean": ["Si 1.613 9.619 7.873", "Si 1.961 11.544 9.159", "Si 3.881 7.694 10.517", "Si 3.844 9.618 11.877", "Si 5.769 5.768 13.237", "Si 5.772 7.693 14.598", "Si 7.697 3.843 15.958", "Si 7.697 5.767 17.319", "Si 1.613 1.920 7.873", "Si 1.961 3.844 9.159", "Si 3.881 11.543 10.518", "Si 3.844 1.919 11.877", "Si 5.769 9.618 13.237", "Si 5.772 11.542 14.598", "Si 7.697 7.692 15.958", "Si 7.697 9.617 17.319", "Si 1.613 5.769 7.873", "Si 1.961 7.694 9.159", "Si 3.881 3.844 10.517", "Si 3.844 5.769 11.877", "Si 5.769 1.918 13.237", "Si 5.772 3.843 14.597", "Si 7.697 11.542 15.958", "Si 7.697 1.918 17.319", "Si 5.462 9.619 7.874", "Si 5.810 11.544 9.159", "Si 0.032 7.694 10.517", "Si 7.694 9.618 11.877", "Si 1.920 5.768 13.237", "Si 1.922 7.693 14.597", "Si 3.847 3.843 15.957", "Si 3.847 5.767 17.319", "Si 5.462 1.920 7.873", "Si 5.811 3.844 9.159", "Si 0.032 11.543 10.517", "Si 7.694 1.919 11.877", "Si 1.920 9.618 13.237", "Si 1.922 11.542 14.597", "Si 3.847 7.692 15.958", "Si 3.847 9.617 17.319", "Si 5.462 5.769 7.874", "Si 5.810 7.694 9.159", "Si 0.032 3.844 10.517", "Si 7.694 5.769 11.877", "Si 1.920 1.918 13.237", "Si 1.922 3.843 14.597", "Si 3.847 11.542 15.958", "Si 3.847 1.918 17.318", "H 0.140 9.620 7.670", "H 2.180 9.618 6.500", "H 0.139 1.919 7.671", "H 2.179 1.920 6.500", "H 0.139 5.769 7.670", "H 2.180 5.769 6.500", "H 6.028 9.619 6.500", "H 3.989 9.619 7.672", "H 3.989 1.919 7.672", "H 6.028 1.919 6.500", "H 6.028 5.769 6.500", "H 3.989 5.769 7.673", "Si 1.922 1.918 18.679", "Si 1.922 3.842 20.042", "Si 3.847 11.541 21.400", "Si 3.848 1.915 22.763", "Si 5.773 9.617 24.120", "Si 5.771 11.537 25.488", "Si 7.699 7.697 26.848", "Si 7.698 9.619 28.219", "Si 1.932 5.773 29.555", "Si 1.918 7.683 30.941", "Si 3.842 3.825 32.275", "Si 1.922 5.766 18.680", "Si 1.922 7.691 20.041", "Si 3.847 3.842 21.404", "Si 3.848 5.766 22.766", "Si 5.772 1.914 24.126", "Si 5.774 3.837 25.489", "Si 7.696 11.537 26.847", "Si 0.001 1.908 28.211", "Si 1.924 9.614 29.587", "Si 1.938 11.531 30.966", "Si 3.855 7.686 32.285", "Si 1.922 9.616 18.680", "Si 1.923 11.542 20.039", "Si 3.847 7.690 21.402", "Si 3.847 9.617 22.761", "Si 5.773 5.765 24.128", "Si 5.775 7.696 25.483", "Si 0.002 3.836 26.849", "Si 0.001 5.767 28.201", "Si 1.923 1.901 29.579", "Si 1.928 3.847 30.904", "Si 3.872 0.005 32.345", "Si 5.771 1.918 18.679", "Si 5.771 3.842 20.041", "Si 7.696 11.542 21.398", "Si 7.696 1.914 22.763", "Si 1.921 9.619 24.119", "Si 1.923 11.538 25.488", "Si 3.843 7.698 26.831", "Si 3.843 9.607 28.213", "Si 5.761 5.772 29.539", "Si 5.775 7.672 30.925", "Si 7.695 3.896 32.238", "Si 5.772 5.767 18.680", "Si 5.772 7.691 20.041", "Si 7.696 3.840 21.403", "Si 7.696 5.765 22.763", "Si 1.922 1.913 24.123", "Si 1.921 3.838 25.482", "Si 3.847 11.536 26.853", "Si 3.846 1.913 28.212", "Si 5.768 9.608 29.574", "Si 5.761 11.537 30.927", "Si 7.689 7.646 32.308", "Si 5.771 9.616 18.679", "Si 5.771 11.542 20.038", "Si 7.696 7.691 21.402", "Si 7.696 9.619 22.759", "Si 1.921 5.765 24.123", "Si 1.918 7.695 25.477", "Si 3.844 3.836 26.844", "Si 3.842 5.775 28.182", "Si 5.775 1.917 29.570", "Si 5.760 3.863 30.905", "Si 7.678 11.518 32.282", "Si 3.830 5.750 33.620", "Si 5.869 1.981 35.017", "Si 5.734 3.862 36.501", "Si 0.124 11.241 37.838", "Si 3.899 9.591 33.672", "Si 5.705 5.711 35.012", "Si 5.696 7.583 36.441", "Si 7.649 4.513 37.838", "Si 3.860 1.950 33.712", "Si 5.806 9.567 35.093", "Si 5.909 0.021 36.325", "Si 0.091 7.155 37.721", "Si 0.005 5.739 33.724", "Si 1.812 1.990 34.929", "Si 1.864 3.818 36.444", "Si 3.823 0.622 37.142", "Si 7.676 9.575 33.644", "Si 1.980 5.737 35.074", "Si 1.965 7.712 36.377", "Si 3.824 2.926 37.617", "Si 7.666 1.963 33.528", "Si 1.930 9.582 34.946", "Si 1.792 0.007 36.178", "Si 3.771 7.650 37.939", "Ti 1.725 3.331 39.183", "Ti 4.665 9.131 40.071", "Si 3.154 7.198 40.528", "Si 3.262 5.378 38.974", "Si 2.482 4.306 41.379", "Ti 2.464 0.499 42.938", "Ti 5.565 6.344 43.834", "Si 4.046 4.374 44.209", "Si 4.740 5.311 41.680", "Si 3.982 2.467 42.602", "Ti 5.539 0.287 39.170", "Ti 0.909 6.141 40.026", "Si 6.990 4.340 40.477", "Si 7.066 2.334 39.066", "Si 6.293 1.379 41.383", "Ti 6.310 9.157 42.975", "Ti 1.717 3.456 43.843", "Si 0.180 1.515 44.238", "Si 0.859 2.430 41.706", "Si 0.127 11.156 42.688", "Ti 1.539 9.011 39.182", "Ti 4.736 3.364 40.068", "Si 3.208 1.419 40.447", "Si 3.116 11.001 39.068", "Si 2.390 10.050 41.391", "Ti 2.454 6.279 42.959", "Ti 5.562 0.557 43.862", "Si 4.027 10.153 44.234", "Si 4.690 11.066 41.708", "Si 3.981 8.251 42.633", "Ti 5.570 6.324 39.160", "Ti 0.888 0.459 40.163", "Si 7.080 10.033 40.670", "Si 6.706 9.175 38.554", "Si 6.286 7.250 41.322", "Ti 6.304 3.389 42.945", "Ti 1.711 9.206 43.854", "Si 0.184 7.255 44.225", "Si 0.868 8.129 41.669", "Si 0.132 5.358 42.611", "Si 3.283 1.521 45.115", "Ti 3.290 9.270 46.703", "Ti 6.403 3.544 47.595", "Si 4.872 1.588 47.964", "Si 5.558 2.528 45.438", "Si 4.819 11.232 46.355", "Si 4.126 10.286 48.872", "Ti 4.119 6.479 50.450", "Ti 7.243 0.750 51.350", "Si 5.714 10.343 51.711", "Si 6.411 11.287 49.181", "Si 5.654 8.439 50.104", "Si 4.971 7.536 52.580", "Ti 4.974 3.731 54.163", "Si 7.246 8.537 52.907", "Si 6.501 5.692 53.809", "Si 7.137 10.178 45.141", "Ti 7.141 6.381 46.703", "Ti 2.553 0.657 47.596", "Si 1.024 10.248 47.968", "Si 1.709 11.179 45.443", "Si 0.969 8.343 46.348", "Si 0.275 7.399 48.870", "Ti 0.271 3.592 50.449", "Ti 3.393 9.412 51.350", "Si 1.865 7.455 51.710", "Si 2.560 8.399 49.181", "Si 1.805 5.549 50.106", "Si 1.121 4.649 52.580", "Ti 1.124 0.843 54.163", "Si 3.396 5.649 52.907", "Si 2.651 2.805 53.809", "Si 3.284 7.298 45.125", "Ti 3.294 3.498 46.695", "Ti 6.403 9.315 47.602", "Si 4.873 7.357 47.967", "Si 5.558 8.289 45.449", "Si 4.818 5.463 46.340", "Si 4.127 4.511 48.867", "Ti 4.120 0.705 50.452", "Ti 7.243 6.523 51.352", "Si 5.715 4.566 51.711", "Si 6.410 5.513 49.181", "Si 5.655 2.664 50.102", "Si 4.971 1.762 52.580", "Ti 4.974 9.505 54.163", "Si 7.246 2.762 52.907", "Si 6.501 11.466 53.809", "Si 7.133 4.417 45.113", "Ti 7.140 0.613 46.700", "Ti 2.555 6.428 47.599", "Si 1.020 4.477 47.970", "Si 1.712 5.407 45.443", "Si 0.973 2.573 46.355", "Si 0.277 1.624 48.869", "Ti 0.271 9.368 50.449", "Ti 3.395 3.637 51.348", "Si 1.866 1.680 51.710", "Si 2.560 2.625 49.179", "Si 1.805 11.325 50.103", "Si 1.121 10.423 52.580", "Ti 1.124 6.618 54.163", "Si 3.396 11.424 52.907", "Si 2.651 8.579 53.809"], "doped": ["Si 1.613 9.619 7.816", "Si 1.961 11.544 9.102", "Si 3.883 7.702 10.462", "Si 3.851 9.628 11.823", "Si 5.777 5.785 13.183", "Si 5.784 7.711 14.545", "Si 7.710 3.868 15.906", "Si 7.714 5.794 17.269", "Si 1.613 1.920 7.816", "Si 1.961 3.844 9.102", "Si 3.883 11.551 10.462", "Si 3.851 1.929 11.823", "Si 5.777 9.634 13.184", "Si 5.784 11.561 14.545", "Si 7.710 7.717 15.907", "Si 7.714 9.644 17.269", "Si 1.613 5.769 7.816", "Si 1.961 7.694 9.102", "Si 3.883 3.852 10.462", "Si 3.851 5.779 11.822", "Si 5.777 1.935 13.184", "Si 5.784 3.862 14.545", "Si 7.710 11.567 15.907", "Si 7.714 1.946 17.268", "Si 5.462 9.619 7.817", "Si 5.810 11.544 9.102", "Si 0.033 7.702 10.462", "Si 7.701 9.628 11.822", "Si 1.928 5.785 13.183", "Si 1.934 7.711 14.545", "Si 3.861 3.868 15.906", "Si 3.865 5.794 17.269", "Si 5.462 1.920 7.817", "Si 5.811 3.844 9.102", "Si 0.033 11.551 10.462", "Si 7.701 1.929 11.822", "Si 1.928 9.634 13.184", "Si 1.934 11.561 14.545", "Si 3.861 7.717 15.907", "Si 3.865 9.644 17.269", "Si 5.462 5.769 7.817", "Si 5.810 7.694 9.102", "Si 0.033 3.852 10.462", "Si 7.701 5.779 11.822", "Si 1.928 1.935 13.184", "Si 1.934 3.862 14.545", "Si 3.861 11.567 15.907", "Si 3.864 1.946 17.268", "H 0.140 9.620 7.613", "H 2.180 9.619 6.443", "H 0.139 1.919 7.614", "H 2.179 1.920 6.443", "H 0.139 5.769 7.613", "H 2.180 5.769 6.443", "H 6.028 9.619 6.443", "H 3.989 9.619 7.615", "H 3.989 1.920 7.615", "H 6.028 1.920 6.443", "H 6.028 5.769 6.443", "H 3.989 5.769 7.616", "Si 1.941 1.952 18.630", "Si 1.946 3.877 19.994", "Si 3.872 11.585 21.353", "Si 3.876 1.961 22.718", "Si 5.802 9.668 24.073", "Si 5.804 11.589 25.442", "Si 7.737 7.759 26.797", "Si 7.739 9.679 28.172", "Si 1.969 5.842 29.513", "Si 1.961 7.752 30.902", "Si 3.895 3.916 32.193", "Si 1.941 5.800 18.631", "Si 1.945 7.726 19.993", "Si 3.872 3.884 21.356", "Si 3.877 5.810 22.719", "Si 5.802 1.965 24.082", "Si 5.808 3.891 25.446", "Si 7.731 11.595 26.801", "Si 0.039 1.967 28.165", "Si 1.964 9.678 29.541", "Si 1.985 11.594 30.921", "Si 3.886 7.785 32.263", "Si 1.941 9.650 18.631", "Si 1.946 11.578 19.991", "Si 3.872 7.732 21.355", "Si 3.876 9.662 22.712", "Si 5.804 5.815 24.082", "Si 5.809 7.748 25.436", "Si 0.035 3.899 26.809", "Si 0.040 5.839 28.155", "Si 1.961 1.963 29.534", "Si 1.963 3.912 30.854", "Si 3.921 0.076 32.299", "Si 5.791 1.952 18.629", "Si 5.795 3.877 19.993", "Si 7.721 11.585 21.352", "Si 7.725 1.959 22.719", "Si 1.953 9.671 24.072", "Si 1.959 11.590 25.444", "Si 3.881 7.757 26.788", "Si 3.886 9.665 28.172", "Si 5.806 5.857 29.500", "Si 5.817 7.753 30.906", "Si 7.739 3.959 32.206", "Si 5.791 5.800 18.631", "Si 5.795 7.727 19.993", "Si 7.721 3.882 21.356", "Si 7.725 5.809 22.717", "Si 1.953 1.965 24.081", "Si 1.956 3.892 25.442", "Si 3.884 11.593 26.811", "Si 3.887 1.972 28.172", "Si 5.814 9.674 29.535", "Si 5.814 11.601 30.891", "Si 7.742 7.718 32.282", "Si 5.791 9.650 18.631", "Si 5.795 11.579 19.990", "Si 7.721 7.733 21.355", "Si 7.726 9.663 22.712", "Si 1.952 5.816 24.079", "Si 1.956 7.749 25.430", "Si 3.881 3.896 26.805", "Si 3.884 5.838 28.144", "Si 5.818 1.982 29.530", "Si 5.818 3.942 30.848", "Si 7.735 11.584 32.248", "Si 3.865 5.824 33.555", "Si 5.913 2.023 34.963", "Si 5.787 3.908 36.426", "Si -0.353 10.342 38.339", "Si 3.920 9.690 33.673", "Si 5.727 5.763 34.952", "Si 5.747 7.632 36.369", "Si 7.728 4.605 37.712", "Si 3.940 2.050 33.613", "Si 5.862 9.625 35.051", "Si 5.929 0.058 36.307", "Si 0.109 7.022 37.490", "Si 0.051 5.804 33.693", "Si 1.931 2.077 34.845", "Si 1.974 3.874 36.400", "Si 3.852 0.649 37.084", "Si 7.741 9.648 33.623", "Si 2.039 5.815 35.039", "Si 2.043 7.803 36.346", "Si 3.933 2.947 37.631", "Si 7.737 2.025 33.502", "Si 1.956 9.733 34.989", "Si 1.775 0.186 36.215", "Si 3.863 7.642 37.890", "Ti 1.714 3.306 39.132", "Ti 4.695 9.090 40.050", "Si 3.173 7.159 40.541", "Si 3.190 5.391 38.947", "Si 2.407 4.304 41.353", "Ti 2.448 0.493 42.912", "Ti 5.543 6.316 43.875", "Si 4.019 4.351 44.233", "Si 4.671 5.259 41.743", "Si 3.956 2.472 42.603", "Ti 5.484 0.422 39.126", "Ti 0.861 6.190 40.019", "Si 6.999 4.335 40.476", "Si 7.002 2.428 39.042", "Si 6.284 1.412 41.355", "Ti 6.294 9.152 42.965", "Ti 1.694 3.440 43.833", "Si 0.163 1.506 44.229", "Si 0.852 2.386 41.677", "Si 0.144 11.130 42.700", "Ti 1.701 8.929 39.132", "Ti 4.704 3.380 40.098", "Si 3.183 1.416 40.444", "Si 3.167 10.987 39.037", "Si 2.386 10.012 41.373", "Ti 2.435 6.264 42.958", "Ti 5.546 0.552 43.836", "Si 4.017 10.149 44.223", "Si 4.619 11.090 41.666", "Si 3.955 8.242 42.647", "Ti 5.525 6.221 39.252", "Ti 0.892 0.414 40.095", "Si 6.856 10.278 40.694", "Si 7.020 8.201 39.422", "Si 6.231 7.115 41.496", "Ti 6.295 3.373 42.941", "Ti 1.696 9.203 43.850", "Si 0.172 7.249 44.244", "Si 0.842 8.128 41.704", "Si 0.111 5.346 42.632", "Si 3.269 1.511 45.102", "Ti 3.279 9.268 46.697", "Ti 6.392 3.537 47.592", "Si 4.865 1.578 47.963", "Si 5.543 2.508 45.439", "Si 4.809 11.228 46.343", "Si 4.117 10.281 48.867", "Ti 4.113 6.476 50.450", "Ti 7.238 0.748 51.347", "Si 5.712 10.339 51.712", "Si 6.402 11.282 49.179", "Si 5.647 8.435 50.100", "Si 4.971 7.536 52.580", "Ti 4.974 3.731 54.163", "Si 7.246 8.537 52.907", "Si 6.501 5.692 53.809", "Si 7.118 10.165 45.137", "Ti 7.129 6.375 46.699", "Ti 2.543 0.650 47.588", "Si 1.013 10.245 47.965", "Si 1.695 11.173 45.433", "Si 0.959 8.339 46.354", "Si 0.265 7.395 48.866", "Ti 0.266 3.587 50.448", "Ti 3.390 9.408 51.349", "Si 1.861 7.452 51.710", "Si 2.553 8.394 49.182", "Si 1.798 5.547 50.104", "Si 1.121 4.649 52.580", "Ti 1.124 0.843 54.163", "Si 3.396 5.649 52.907", "Si 2.651 2.805 53.809", "Si 3.265 7.288 45.126", "Ti 3.284 3.483 46.697", "Ti 6.392 9.311 47.599", "Si 4.860 7.357 47.967", "Si 5.538 8.288 45.449", "Si 4.803 5.453 46.350", "Si 4.117 4.506 48.867", "Ti 4.115 0.703 50.450", "Ti 7.237 6.523 51.349", "Si 5.711 4.564 51.712", "Si 6.405 5.505 49.180", "Si 5.649 2.661 50.101", "Si 4.971 1.762 52.580", "Ti 4.974 9.505 54.163", "Si 7.246 2.762 52.907", "Si 6.501 11.466 53.809", "Si 7.121 4.398 45.118", "Ti 7.131 0.604 46.692", "Ti 2.542 6.424 47.600", "Si 1.014 4.468 47.966", "Si 1.700 5.392 45.444", "Si 0.962 2.564 46.350", "Si 0.267 1.619 48.865", "Ti 0.264 9.365 50.449", "Ti 3.390 3.634 51.347", "Si 1.863 1.676 51.709", "Si 2.550 2.618 49.178", "Si 1.800 11.321 50.101", "Si 1.121 10.423 52.580", "Ti 1.124 6.618 54.163", "Si 3.396 11.424 52.907", "Si 2.651 8.579 53.809", "Cu 0.047 0.909 37.505"]}, "notes_on_the_results": {"warnings": ["At the interface r²SCAN puts Cu 0.47 eV lower in place of Ti, so the main values aren't those of its lowest site.", "Inside C54-TiSi₂, r²SCAN puts Cu 0.34 eV lower in place of Si, so the main value from there isn't counted from its lowest site."]}, "run_times": ["r²SCAN relaxation in our DFT code, 43 runs (254 to 255 atoms): 406 to 1,077 s each on 16 vCPUs (AMD EPYC, Intel Xeon).", "search of the dopant's sites with the learned potential PET-MAD (254 atoms): 1,585 s on 16 vCPUs (AMD EPYC).", "r²SCAN single point in our DFT code, 14 runs (2 to 255 atoms): 3 to 870 s each on 16 vCPUs (AMD EPYC).", "r²SCAN relaxation in our DFT code, 6 runs (255 to 509 atoms): 632 to 1,046 s each on 32 vCPUs (AMD EPYC, Intel Xeon).", "r²SCAN single point in our DFT code, 14 runs (254 to 509 atoms): 422 to 812 s each on 32 vCPUs (AMD EPYC).", "HSE06 single point in our DFT code, 10 runs (254 to 255 atoms): 157 to 809 s each on 32 vCPUs (AMD EPYC, Intel Xeon).", "HSE06 single point in our DFT code (2 atoms): 7 s on 16 vCPUs (AMD EPYC).", "HSE06 single point in our DFT code (6 atoms): 69 s on 16 vCPUs (AMD EPYC).", "run in our DFT code that needed a larger machine (509 atoms): 792 s on 32 vCPUs (AMD EPYC).", "r²SCAN single point in our DFT code (509 atoms): 689 s on 60 vCPUs (Intel Xeon).", "r²SCAN band edges of a bulk crystal in our DFT code, 2 runs (2 atoms): 5 s each on 16 vCPUs (AMD EPYC).", "HSE06 band edges of a bulk crystal in our DFT code (2 atoms): 7 s on 16 vCPUs (AMD EPYC)."]}